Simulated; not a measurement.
{"compound": "Sn(C9H15N2Si)Cl3", "formula": "C9H15Cl3N2SiSn", "g_per_mol": 404.4, "ligands_with_charges_guessed_from_their_bond_lengths": {"C9H15N2Si": "Cc1cccc([N-][Si](C)(C)C)n1, bound by 2 N", "Cl": "[Cl-], bound by 1 Cl"}, "crystal": "The start is a measured structure (at 150 K, Hursthouse et al., 2001, Crystal Structure Report Archive 127; COD 1519355). As it's used here, it's in P-1 and is made of molecules, with 4 C9H15Cl3N2SiSn in a primitive cell.", "method": "Plane-wave PAW DFT in VASP 6.6.1, at 520 eV, without spin–orbit coupling. rev-vdW-DF2 relaxed the crystal, with its cell and in its starting symmetry unless a mode at Γ proved clearly unstable, and the free molecule. r²SCAN-D4, r²SCAN+rVV10 and, in all but the dearest crystals, PBE0-D4 are single points on those structures. The compound is taken to stay this crystal and to evaporate whole: melting, other crystal forms, the loss of a ligand and decomposition weren't calculated, so a value doesn't show that it can be sublimed. Each molecule is in a cube that keeps it over 9 Å from its images, with a dipole correction. The crystal's k-mesh is 2×2×1 for its energies, in a primitive cell of 9.2×9.6×17.6 Å, and repeats over at least 10.5 Å for its relaxation. PBE0's exact exchange is cut off at 7 Å in both phases. No larger or smaller molecule was tried in the vapour. Its vibrations weren't calculated, so it has no vapour pressure, and the crystal's stability is untested.", "known_errors": ["In a check against measurements, rev-vdW-DF2 met our marks for enthalpies and temperatures, but missed our mark for changes between like compounds. They're mostly halides, carbonyls, cyclopentadienyls and β-diketonates, with no amide or alkoxide. Some vibrations, single points and gases' shapes were redone after its first scores.", "On 69 measured crystals the enthalpy's mean error was 13% in rev-vdW-DF2, 13% in r²SCAN-D4, 19% in r²SCAN+rVV10 and 11% in PBE0-D4, with biases of +8%, +3%, +17% and +3%. Part of that is the measurements', as two of one compound differ by 13% on average, in the 39 that have several. In rev-vdW-DF2 the change between 92 like pairs was off by 14 kJ/mol (81% of its mean size), with the right sign in 40 of the 53 changes of 10 kJ/mol or more.", "On 29, the kelvins at which a measured pressure is reached were off by 8%, 12%, 8% and 12%, in that order of methods, and the pressures by a mean 1.0, 1.6, 1.0 and 1.7 powers of ten. For the 16 metal-organics, hypothetical packings included, log10 of the calculated pressure over the measured one averaged +1.2, +1.9, +0.1 and +2.4, and 9 M(acac)3's entropies of sublimation were 12 to 20% too high, which r²SCAN+rVV10's high enthalpies offset.", "Hypothetical packings were off by 24% in 25 enthalpies and 15% in 6 temperatures, in rev-vdW-DF2. The worst temperature, ZrBr4's, was off by -44%.", "A second DFT program, our DFT code, repeated 44 early crystals' static energies on the same structures. It differed by a mean 1.5% in r²SCAN+rVV10, but was always lower in rev-vdW-DF2: by 4 to 7% for compounds with carbon, and by up to 18% for halides.", "In small crystals, 680 eV (six tested) or finer grids (five) moved the static energies by 0.6% at most. Another 3 Å on the least vacuum and the mesh's least repeat (eleven) moved them by up to 0.3%, or 2% in SbI3. A larger cell for the vibrations moved six crystals' entropies by up to 1.6%, and their lowest optical modes by up to 7%, but in 39 whose first cell had forces of over 0.04 eV/Å it moved the entropy by up to 6%, and in 17 of those a low mode by 10 to 58%. ", "For a random 30 early molecules of over 35 atoms, a longer search of the gas's shapes, from another seed, gained at most 0.6 kJ/mol (0.3% of the static energy). "], "spin": {"net_unpaired_electrons": "0", "about": "No other spin of the crystal's own molecule was calculated."}, "sublimation": [{"change": "Sn(C9H15N2Si)Cl3, crystal → Sn(C9H15N2Si)Cl3, gas", "static_energy_kJ_per_mol": {"rev-vdW-DF2": 120.1, "r²SCAN-D4": 108.9, "r²SCAN+rVV10": 120.6, "PBE0-D4": 112.9, "range": "11.7 kJ/mol, 10% of their mean size"}, "enthalpy_at_298_K_kJ_per_mol_guessed_as_2RT_less": {"rev-vdW-DF2": 115.1, "r²SCAN-D4": 103.9, "r²SCAN+rVV10": 115.6, "PBE0-D4": 107.9, "range": "11.7 kJ/mol, 11% of their mean size"}}], "parts_of_the_first_static_energy_kJ_per_mol": {"parting_the_rigid_molecules_in_rev-vdW-DF2": 125.6, "their_relaxing_in_the_gas_in_rev-vdW-DF2": -5.5, "the_D4_term_of_r²SCAN-D4": 67.9, "the_D4_term_of_PBE0-D4": 118.5}, "in_rev-vdW-DF2": {"mean_bonds_Å": {"measured": {"Sn–Cl": 2.332, "Sn–N": 2.146}, "relaxed_crystal": {"Sn–Cl": 2.378, "Sn–N": 2.179}, "gas": {"Sn–Cl": 2.362, "Sn–N": 2.199}}, "crystal": {"density_g_per_cm3": 1.776, "short_contacts_between_molecules_Å": {"Cl···C": 3.38, "Cl···H": 2.84, "H···H": 2.27, "Sn···Cl": 3.9}, "space_group": "P-1", "hall_symbol": "-P 1", "cell_Å_and_degrees": [9.238, 9.589, 17.638, 92.406, 90.539, 104.313], "fractional_sites": "Sn 0.2236 0.1787 0.1966; Sn 0.6418 0.7862 0.3043; Cl 0.1387 0.0046 0.0958; Cl 0.3969 0.0629 0.2518; Cl 0.3985 0.3776 0.1482; Cl 0.6976 0.5936 0.3696; Cl 0.8817 0.8721 0.2505; Cl 0.6524 0.9801 0.3940; Si 0.1519 0.1993 0.3924; Si 0.5636 0.7853 0.1072; N 0.0234 0.2696 0.1830; N 0.1056 0.2118 0.2952; N 0.3946 0.7050 0.3141; N 0.5107 0.7484 0.2025; C 0.7688 0.3294 0.2361; C 0.8629 0.2858 0.2868; C 0.8044 0.3465 0.1595; C 0.9954 0.2567 0.2587; C 0.9343 0.3139 0.1334; C 0.9822 0.3239 0.0526; C 0.0317 0.2869 0.4540; C 0.1243 0.0060 0.4151; C 0.3526 0.2992 0.4076; C 0.1118 0.6304 0.2553; C 0.2299 0.6656 0.2059; C 0.1354 0.6330 0.3340; C 0.3761 0.7057 0.2371; C 0.2811 0.6714 0.3630; C 0.3211 0.6806 0.4458; C 0.6981 0.6769 0.0774; C 0.6520 0.9821 0.1014; C 0.3970 0.7326 0.0410; H 0.6645 0.3503 0.2565; H 0.8341 0.2713 0.3460; H 0.7301 0.3810 0.1200; H 0.9061 0.3684 0.0183; H 0.9839 0.2166 0.0281; H 0.0966 0.3927 0.0492; H 0.0333 0.3966 0.4371; H 0.0767 0.2945 0.5126; H 0.9153 0.2224 0.4543; H 0.1667 0.9996 0.4732; H 0.0054 0.9480 0.4116; H 0.1858 0.9507 0.3756; H 0.4296 0.2344 0.3884; H 0.3738 0.3265 0.4687; H 0.3797 0.4005 0.3774; H 0.9976 0.6010 0.2322; H 0.2105 0.6647 0.1450; H 0.0413 0.6081 0.3723; H 0.4087 0.6238 0.4567; H 0.2229 0.6335 0.4793; H 0.3656 0.7941 0.4655; H 0.7956 0.6938 0.1161; H 0.7385 0.7104 0.0207; H 0.6422 0.5611 0.0726; H 0.6888 0.0046 0.0429; H 0.5728 0.0472 0.1167; H 0.7507 0.0166 0.1395; H 0.3415 0.6169 0.0425; H 0.3152 0.7969 0.0518; H 0.4388 0.7536 0.9830"}, "gas": {"Sn(C9H15N2Si)Cl3": {"search": "The learned potential OrbMol-v2 relaxed 16 shaken starts, with any groups turned, and no other isomer tried. DFT relaxed the shape that it has in the crystal's start, and the potential's lowest. They ended within 0.3 kJ/mol.", "ligand_atoms_at_bonding_distance": "Sn has 3 Cl and 2 N", "dipole_D": 6.42, "structure_Å": "Sn 0.847 -0.238 0.241; Cl 1.990 -1.467 -1.411; Cl 1.059 -1.780 2.036; Cl 2.103 1.533 1.153; Si -2.530 -0.861 1.119; N -0.051 1.130 -1.321; N -1.280 -0.069 0.137; C -2.149 2.297 -2.594; C -2.410 1.418 -1.553; C -0.839 2.591 -2.995; C -1.312 0.818 -0.900; C 0.219 1.981 -2.327; C 1.660 2.210 -2.659; C -4.257 -0.341 0.587; C -2.359 -2.710 0.885; C -2.270 -0.351 2.901; H -2.988 2.770 -3.109; H -3.429 1.196 -1.249; H -0.639 3.283 -3.813; H 1.763 2.917 -3.491; H 2.144 1.259 -2.931; H 2.195 2.604 -1.781; H -4.440 0.736 0.714; H -4.972 -0.871 1.239; H -4.492 -0.625 -0.450; H -3.105 -3.244 1.497; H -2.526 -2.988 -0.168; H -1.362 -3.067 1.181; H -1.270 -0.631 3.263; H -3.015 -0.839 3.551; H -2.386 0.739 3.016"}}}, "run_times": ["r²SCAN single point on a molecule, to choose its spin, in VASP (31 atoms): 53 s on 16 vCPUs (Intel Xeon).", "rev-vdW-DF2 relaxation of a crystal and its cell in VASP (124 atoms): 2,026 s on 16 vCPUs (AMD EPYC).", "single points on a crystal, up to r²SCAN+rVV10, in VASP (124 atoms): 762 s on 16 vCPUs (AMD EPYC).", "single points on a crystal, up to PBE0, in VASP (124 atoms): 2,645 s on 16 vCPUs (AMD EPYC).", "rev-vdW-DF2 single point on a molecule in its crystal's shape, in VASP, 2 runs (31 atoms): 102 to 206 s each on 16 vCPUs (AMD EPYC).", "a search of a molecule's shapes, with the learned potential OrbMol-v2 (31 atoms): 47 s on 8 vCPUs (AMD EPYC).", "rev-vdW-DF2 relaxation of a molecule in VASP, 2 runs (31 atoms): 399 to 821 s each on 16 vCPUs (AMD EPYC).", "single points on a molecule, up to r²SCAN+rVV10, in VASP (31 atoms): 301 s on 16 vCPUs (AMD EPYC).", "single points on a molecule, up to PBE0, in VASP (31 atoms): 157 s on 16 vCPUs (Intel Xeon)."]}